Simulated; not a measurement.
{"formula": "Ag15In4Sb", "space_group": "P4/mmm", "property": "Mössbauer parameters", "of": {"nucleus": "121Sb"}, "method": {"name": "r²SCAN", "program": "dft", "known_error": "In our tests its isomer shifts missed 16 measured ones by 0.5 mm/s on average, and its quadrupole couplings missed 83 measured ones of various elements, three of them Sb's, by 10% in the median."}, "notes": ["The parameters are for atoms at rest. Velocities are for the γ ray of 37.13 keV. The coupling is eQVzz, for the ground level's tabulated quadrupole moment Q of −543 mb (Stone, IAEA, INDC(NDS)-0833, 2021).", "The isomer shift is against InSb, from the density at the nucleus by a straight line that is fitted to the measured shifts of 16 sites. In our tests that line put InSb itself at +0.47 mm/s, and not at zero. How well it ranks similar crystals hasn't been tested.", "Spin–orbit coupling is left out, which can move the gradients at and beside In and Sb. In our tests it moved some heavy elements' by next to nothing, and Bi's in Bi₂Se₃ by over half."], "structure": {"cell": {"a": 4.199, "c": 21.04}, "sites": [["Ag", "1a", 0, 0, 0], ["Ag", "2e", 0, 0.5, 0.5], ["Ag", "2g", 0, 0, 0.2027], ["Ag", "2g", 0, 0, 0.4009], ["Ag", "4i", 0, 0.5, 0.1039], ["Ag", "4i", 0, 0.5, 0.302], ["In", "2h", 0.5, 0.5, 0.2026], ["In", "2h", 0.5, 0.5, 0.4012], ["Sb", "1c", 0.5, 0.5, 0]], "relaxed_in": "r²SCAN", "starting_structure": "a calculated one from the Alexandria database"}, "values": {"sites": {"Sb": {"isomer_shift_mm_per_s": -1.46, "quadrupole_coupling_mm_per_s": -1.84, "Vzz_1e21_V_per_m2": 4.19, "asymmetry": 0, "Vzz_axis": "along c"}}}, "ground_state": {"method": "r²SCAN", "program": "dft", "energy_above_hull_meV_per_atom": 36, "magnetic_order": "none"}, "notes_on_the_results": {"notes": ["By Löwdin's projections, Sb's valence shell holds 1.82 s and 3.90 p electrons, of which the p orbital along the axis of Vzz holds 1.27 electrons, and the two across it 1.32 each on average. These counts move charge from anions to cations, so they compare only between sites with like neighbours, and to about 0.03 electron. In our tests an imbalance of under 0.2 electron followed the gradient poorly. In a few test crystals an s electron was worth about −19 mm/s of shift, and a p electron +1."]}, "run_times": {"this_property": ["r²SCAN single point with electric field gradients, 2 runs (20 atoms): 36 s (288 k-points) and 46 s (484 k-points) on 16 vCPUs (Intel Xeon).", "r²SCAN single point (20 atoms, 576 k-points): 68 s on 16 vCPUs (Intel Xeon).", "Together these used 40 vCPU-minutes."]}}